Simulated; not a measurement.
{"property": "XPS core-level shifts at a defect", "host": "β-Si₃N₄", "formula": "Si3N4", "space_group": "P6_3/m", "defect": "C on a site of Si next to an interstitial H", "symbol": "C_Si–H_i(-3)", "charge": -3, "series": ["Core-level shifts of C in β-Si₃N₄", "Core-level shifts of the host's atoms around a guest on a site of Si next to an interstitial H in β-Si₃N₄"], "method": "Every value is calculated by DFT, and not measured, in the plane-wave PAW program VASP 6.6.1. The cell has 168 sites, on a lattice from r²SCAN in our DFT code, with one mean-value k-point, a cutoff of 410 eV and the PAW files C, H, N and Si_GW. The start is the lowest state of this charge in an earlier search of many sites, shapes and spins, in r²SCAN and HSE06. Its relaxation is in the meta-GGA r²SCAN, as a closed shell. That state's bonds, charges and core levels are used to choose at most three atoms, within 5.5 Å of the defect. On that structure, r²SCAN, the screened hybrid HSE06 and the GGA PBEsol give each one's binding energy as the difference of two total energies (ΔSCF), without and with a whole core hole. Its electron leaves the cell, the valence electrons relax, and the atoms and the other core electrons are held. The hole has no spin, and there is no spin–orbit coupling. Such an energy holds a constant of the PAW file, so only its shift is given, from a reference in the same supercell. Our own code aligns each cell with the perfect one by its far atoms' core levels, and takes out the potential of a charged defect's images, as Kumagai and Oba's point charges (Phys. Rev. B 89, 195205) in the crystal's calculated static permittivity. Bader charges are from critic2, with the smooth valence density summed in the whole density's basins, so they can differ from all-electron ones. The warm-ups start from neutral atoms' density, which in a charged cell draws a harmless warning from VASP's mixer (BRMIX).", "definitions": "A positive shift is to a higher binding energy. It's that between two peaks of one sample, with one Fermi level, in the limit of few defects. A defect that moves the Fermi level also moves all the peaks together, which isn't counted. A charged defect's own potential is counted, with no screening by free carriers or by a nearby defect of the other sign. The initial-state part is from the Kohn–Sham core level in the ground state, and the screening part is the rest, which is negative where the electrons screen the hole better than at the reference. The final state is the one that an SCF with a closed shell reached, and there are no satellites, widths or intensities. Few atoms lie beside a dilute defect, so a shift doesn't show that its peak could be seen. A small v is a vacancy.", "lab_check": "This method missed its lab check, whose mark was a mean miss of 25%. On 36 shifts of a host's atom with one or two known bonds changed, r²SCAN's mean miss was 0.63 eV, or 56% of the measured shifts' mean size (59% in HSE06 and 52% in PBEsol). Of the 34 that were measured at 0.3 eV or more, it gave 33 the right sign and 1 almost no shift, but it gave the smaller shift of Si–H in silicon the wrong sign. All are lines of O, C, Si, Ge or As, so no metal's line was checked, and none was measured at a lone defect in a bulk crystal. They are of the same bond at a surface, at an interface or in a film, where its strain, screening and charge differ. Our shift was too large in 13 of the 14 where our defect was charged (mostly O–H), and too small in 15 of the 22 where it was neutral. On 6 shifts between two forms of a guest, mostly in heavily doped or implanted samples, r²SCAN's mean miss was 2.55 eV (89%), with every sign right. Most of that miss is from two shifts in SiO₂ between forms of opposite charge, which it made about 2.5 times too large.", "known_error": "In our tests in r²SCAN, a cell about twice as large moved 35 shifts at 16 charged defects by a mean 0.02 eV (1.5% of their mean size) and at most 0.08, and 12 shifts at 6 neutral ones by a mean 0.04 eV (6%) and at most 0.15, at a deep defect in silicon. A cutoff of 600 eV with harder PAW files for the light elements moved 20 shifts by a mean 0.01 eV (0.7%). Like atoms' core levels in the perfect cells differ by up to 0.04 eV, and mostly by under 0.01, so a shift of under 0.1 eV means little. Searching 61 defects again, with three times the random moves, found a lower state at 7 of their 183 stable charges (4%).", "notes": ["H has no core level.", "In our tests on a few gas molecules, the frozen core of this PAW file for Si made Si 2p shifts about 10% larger than all-electron ΔSCF's in PySCF with bonds to F or Cl, and about 20% with bonds to O."], "lines": [{"line": "C 1s", "atom": "C1", "which": "the defect's own C", "neighbours_in_r²SCAN": "1 H at 1.07 Å, 2 N at 1.51 to 1.53 Å and 1 Si at 2.00 Å", "Bader_charge_in_r²SCAN_e": -0.04, "against": "the line of C_Si(0) in the same crystal", "shift_eV": {"r²SCAN": -6.37, "HSE06": -6.49, "PBEsol": -6.13}, "agreement_between_methods": "The three methods agree on the sign. They span 0.36 eV, or 6% of their mean size.", "parts_in_r²SCAN_eV": {"initial_state": -6.51, "screening": 0.14}, "alignment_and_images_included_in_r²SCAN_eV": -1.2, "reference_sites_in_r²SCAN": [{"neighbours": "4 N at 1.52 to 1.54 Å", "Bader_charge_e": 1.2}]}, {"line": "N 1s", "atom": "N4", "which": "the N whose bonds the defect changes most, or one of several such, which is on or near a site of its own, 1.5 Å from the nearest part of the defect", "neighbours_in_r²SCAN": "1 C at 1.53 Å and 2 Si at 1.69 to 1.74 Å", "Bader_charge_in_r²SCAN_e": -1.93, "against": "the line of N on the same kind of site in the perfect crystal", "shift_eV": {"r²SCAN": -1.31, "HSE06": -1.3, "PBEsol": -1.23}, "shift_from_the_mean_line_of_all_its_sites_eV": {"r²SCAN": -1.61, "HSE06": -1.6, "PBEsol": -1.52}, "agreement_between_methods": "The three methods agree on the sign. They span 0.08 eV, or 6% of their mean size.", "parts_in_r²SCAN_eV": {"initial_state": -1.15, "screening": -0.16}, "alignment_and_images_included_in_r²SCAN_eV": -1.26, "reference_sites_in_r²SCAN": [{"share": 0.75, "neighbours": "3 Si at 1.73 to 1.74 Å", "Bader_charge_e": -2.31, "shift_from_the_mean_eV": 0.1}, {"is_this_atom's": true, "share": 0.25, "neighbours": "3 Si at 1.73 Å", "Bader_charge_e": -2.31, "shift_from_the_mean_eV": -0.3}]}, {"line": "Si 2p", "atom": "Si6", "which": "the Si whose bonds the defect changes most, or one of several such, which is on or near a site of its own, 2.0 Å from the nearest part of the defect", "neighbours_in_r²SCAN": "4 N at 1.73 to 2.08 Å and 1 C at 2.00 Å", "Bader_charge_in_r²SCAN_e": 3.02, "against": "the line of Si in the perfect crystal", "shift_eV": {"r²SCAN": -2.31, "HSE06": -2.28, "PBEsol": -2.24}, "agreement_between_methods": "The three methods agree on the sign. They span 0.07 eV, or 3% of their mean size.", "parts_in_r²SCAN_eV": {"initial_state": -2.05, "screening": -0.26}, "alignment_and_images_included_in_r²SCAN_eV": -1.25, "reference_sites_in_r²SCAN": [{"neighbours": "4 N at 1.73 to 1.74 Å", "Bader_charge_e": 3.08}]}], "structure_in_r²SCAN": {"shape": "One C lies 0.76 Å from a 4-fold site of Si, with 1 H at 1.07 Å, 2 N at 1.51 to 1.53 Å and 1 Si at 2.00 Å. One H lies between the sites, with 1 C at 1.07 Å and 3 N at 1.84 to 2.05 Å. Those two atoms are 1.07 Å apart. Of the host's other atoms, these have drawn together: Si–N from 3.11 to 1.89 Å.", "largest_force_eV_per_Å": 0.02, "triplet_above_the_closed_shell_at_this_structure_and_k_point_eV": 4.28, "nearest_and_most_shifted_atoms": {"columns": "atom, x, y and z (Å from the defect's middle), Bader charge (e), and initial-state shift (eV; C 1s, N 1s and Si 2p) from its own site in the perfect crystal, or for one of the defect's own atoms from its reference", "rows": ["C1 0.405 0.238 -0.256 -0.04 -6.51", "H2 -0.405 -0.238 0.256 +0.18 –", "N3 1.629 -0.504 0.227 -1.97 -1.21", "N4 0.284 1.691 0.210 -1.93 -1.15", "N5 -1.043 -0.496 1.959 -2.22 -3.69", "Si6 -0.051 0.109 -2.199 +3.02 -2.05", "N7 -1.646 -0.135 -1.586 -2.26 -3.15", "Si8 2.400 -1.119 -1.179 +3.07 -1.54", "Si9 1.807 2.429 0.276 +3.08 -1.35", "Si10 -2.302 -1.498 1.775 +3.08 -2.11", "N11 1.507 -0.716 -2.596 -2.30 -1.47", "Si12 -2.464 -1.527 -1.194 +3.06 -2.12", "N13 0.149 1.794 -2.626 -2.31 -1.60", "N14 -2.264 -2.456 0.283 -2.32 -1.31", "Si15 -1.159 2.653 0.276 +3.07 -1.21", "N16 -2.605 1.712 0.296 -2.31 -1.65", "Si17 -0.123 -0.011 3.193 +3.08 -2.20", "N18 -3.889 -0.579 -1.080 -2.31 -2.03", "N19 -0.807 -0.500 -4.037 -2.26 -2.23"]}, "references": {"C_Si(0)": "One C lies on a 4-fold site of Si, with 4 N at 1.52 to 1.54 Å."}, "primitive_cell_Å": ["0.0000 0.0000 -2.9061", "3.8027 -6.5865 0.0000", "-7.6055 0.0000 0.0000"], "supercell_matrix": [[0, 2, 1], [0, 1, -1], [-4, -1, 0]], "nearest_image_Å": 13.2}, "run_times": ["r²SCAN relaxation in VASP, with core levels and a triplet's single point (169 atoms): 589 s on 16 vCPUs (AMD EPYC).", "r²SCAN relaxation of the perfect cell in VASP, with core levels and Bader charges (168 atoms): 447 s on 16 vCPUs (AMD EPYC).", "r²SCAN relaxation in VASP, with core levels, a triplet's single point and Bader charges (168 atoms): 821 s on 16 vCPUs (AMD EPYC).", "r²SCAN single point in VASP, and its Bader charges in critic2, 3 runs (168 to 169 atoms): 213 to 265 s each on 16 vCPUs (AMD EPYC).", "r²SCAN single points without a core hole and with each, in VASP, from a semilocal warm-up, 4 runs (168 to 169 atoms): 382 to 740 s each on 16 vCPUs (AMD EPYC).", "HSE06 single point without a core hole, in VASP, from a semilocal warm-up, 3 runs (168 to 169 atoms): 684 to 956 s each on 16 vCPUs (AMD EPYC, Intel Xeon).", "HSE06 single point with a core hole, in VASP, from a semilocal warm-up, 7 runs (168 to 169 atoms): 522 to 1,046 s each on 16 vCPUs (AMD EPYC, Intel Xeon).", "PBEsol single points without a core hole and with each, in VASP, from a semilocal warm-up, 4 runs (168 to 169 atoms): 148 to 501 s each on 16 vCPUs (AMD EPYC, Intel Xeon).", "PBEsol single point without a core hole, in VASP, from a semilocal warm-up (168 atoms): 168 s on 16 vCPUs (AMD EPYC)."]}